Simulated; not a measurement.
{"formula": "LiUCl4", "space_group": "I4_1/a", "property": "electric field gradients and quadrupole couplings", "method": {"name": "r²SCAN+U (U = 1 eV on uranium)", "program": "dft", "known_error": "In our tests on 74 crystals, none a known magnet or with a U, 83 quadrupole couplings lay typically 10% from the measured ones, but small ones can be far off, and in four salts with nearly degenerate d orbitals Fe's Mössbauer splittings were mostly 1.6 to 3 times too large."}, "notes": ["The gradients are for atoms at rest. Vzz is the tensor's principal value of largest size. A coupling is the size of eQVzz/h, for the isotope's tabulated quadrupole moment Q (Stone, IAEA, INDC(NDS)-0833, 2021).", "Spin–orbit coupling is left out, which can move the gradients at and beside U. In our tests it moved some heavy elements' by next to nothing, and Bi's in Bi₂Se₃ by over half.", "The gradients are those of the magnetic state, whose order, uneven filling of the orbitals or slight distortion can give a site a gradient or an asymmetry that the structure's symmetry forbids. Where it makes a site's atoms differ, the largest is given. An NQR line leaves out the hyperfine field of that order, which would split it.", "The remaining notes are on the crystal's structure and ground state.", "The ground state's moments on uranium are the spins alone, without the orbital moments that spin–orbit coupling brings. The real moments on uranium, and their order, may be quite different, or they may vanish.", "In our tests on UO₂, CeO₂ and CeF₃, the gap in r²SCAN+U was about 1 to 3 eV too narrow (against the measured gaps in Chen and Kaltsoyannis, J. Phys. Chem. C 126, 11426, 2022; Lukens et al., Chemical Science, 2023; and Itoh et al., Journal of Luminescence, 2009).", "With spin–orbit coupling a gap in r²SCAN+U is usually too narrow, so it needn't be nearer the real one than the gap without.", "r²SCAN+U can choose the wrong magnetic order, or give one to a crystal that really has none."], "caution": "The crystal's structure or ground state is in some doubt; see the notes after the results.", "values": {"sites": {"Li": {"Vzz_1e21_V_per_m2": 0.069, "asymmetry": 0.0, "isotope": "7Li", "quadrupole_coupling_size_MHz": 0.066, "highest_NQR_line_MHz": 0.033}, "U": {"Vzz_1e21_V_per_m2": null}, "Cl": {"Vzz_1e21_V_per_m2": -5.36, "asymmetry": 0.28, "Vzz_axis": "at 76° to its shortest bond (to Li)", "isotope": "35Cl", "quadrupole_coupling_size_MHz": 10.6, "highest_NQR_line_MHz": 5.36}}}, "structure": {"origin_choice": 2, "cell": {"a": 6.567, "c": 13.614}, "sites": [["Li", "4a", 0, 0.25, 0.125], ["U", "4b", 0, 0.25, 0.625], ["Cl", "16f", 0.1691, 0.0241, 0.7915]], "relaxed_in": "r²SCAN+U (U = 1 eV on uranium)", "starting_structure": "a calculated one from the Alexandria database"}, "ground_state": {"method": "r²SCAN+U", "program": "dft", "energy_above_hull_meV_per_atom": 16, "magnetic_order": "ferromagnetic"}, "notes_on_the_results": {"notes": ["In 10²¹ V/m², Vzz comes out as −5.81 (asymmetry 0.00) at U. That isn't given as a value, since the f shell may be partly filled, and this calculation can't be relied on for which of its orbitals are filled.", "By Löwdin's projections, Cl's p orbital along the axis of Vzz holds 1.90 electrons, and the two across it 1.80 each on average. These counts move charge from anions to cations, so they compare only between sites with like neighbours, and to about 0.03 electron. In our tests an imbalance of under 0.2 electron followed the gradient poorly.", "The remaining notes are on the crystal's structure and ground state.", "The electrons with a U may settle in several states, and this is the lowest that a search found in this cell."]}, "run_times": {"this_property": ["r²SCAN+U single point with electric field gradients (12 atoms, 128 k-points, spin-polarised): 2.1 min on 4 vCPUs (Intel Xeon).", "r²SCAN+U single point (12 atoms, 128 k-points, spin-polarised): 2.4 min on 4 vCPUs (Intel Xeon).", "Together these used 18 vCPU-minutes."]}}